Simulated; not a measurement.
{"formula": "CaNi(AsO4)(OH)", "space_group": "P2_12_12_1", "property": "electric field gradients and quadrupole couplings", "method": {"name": "r²SCAN+U (U = 2.4 eV on Ni)", "program": "our DFT code", "known_error": "In our tests on 74 crystals, none a known magnet or with a U, 83 quadrupole couplings lay typically 10% from the measured ones, but small ones can be far off, and in four salts with nearly degenerate d orbitals Fe's Mössbauer splittings were mostly 1.6 to 3 times too large."}, "notes": ["The gradients are for atoms at rest. Vzz is the tensor's principal value of largest size. A coupling is the size of eQVzz/h, for the isotope's tabulated quadrupole moment Q (Stone, IAEA, INDC(NDS)-0833, 2021). A site's number counts its element's sites in the structure's order.", "The gradient at Ni is less sure than the known error says. In our repeats of gradients over 0.3 × 10²¹ V/m² that passed our other checks, our DFT code's and VASP's sizes differed by over a quarter at 17 of 48 sites of Ni and 12 of 44 of Ir, against 4% of all others.", "The gradients are those of the magnetic state, whose order, uneven filling of the orbitals or slight distortion can give a site a gradient or an asymmetry that the structure's symmetry forbids. Where it makes a site's atoms differ, the largest is given. An NQR line leaves out the hyperfine field of that order, which would split it.", "Our tests had no ²H. Where water or a CH₃, NH₃ or NH₄ group turns, a measured coupling is an average, and can be far smaller.", "The remaining notes are on the crystal's structure and ground state.", "In our tests on oxides of divalent Mn or Ni, the gap in r²SCAN with a U was mostly too narrow, by up to 1.8 eV.", "r²SCAN+U can choose the wrong magnetic order, or give one to a crystal that really has none."], "caution": "Some of these results are doubtful; see the notes after them.", "values": {"sites": {"Ca": {"Vzz_1e21_V_per_m2": -3.51, "asymmetry": 0.19, "isotope": "43Ca", "quadrupole_coupling_size_MHz": 3.46, "highest_NQR_line_MHz": 0.739}, "Ni": {"Vzz_1e21_V_per_m2": -9.79, "asymmetry": 0.07, "isotope": "61Ni", "quadrupole_coupling_size_MHz": 38.3, "highest_NQR_line_MHz": 19.2}, "H": {"Vzz_1e21_V_per_m2": 3.62, "asymmetry": 0.01, "isotope": "2H", "quadrupole_coupling_size_MHz": 0.25, "highest_NQR_line_MHz": 0.188}, "As": {"Vzz_1e21_V_per_m2": 3.61, "asymmetry": 0.88, "Vzz_axis": "at 65° to its shortest bond (to O)", "isotope": "75As", "quadrupole_coupling_size_MHz": 27.1, "highest_NQR_line_MHz": 15.2}, "O1": {"Vzz_1e21_V_per_m2": 9.77, "asymmetry": 0.32, "isotope": "17O", "quadrupole_coupling_size_MHz": 6.05, "highest_NQR_line_MHz": 1.78}, "O2": {"Vzz_1e21_V_per_m2": 12.9, "asymmetry": 0.22, "isotope": "17O", "quadrupole_coupling_size_MHz": 7.96, "highest_NQR_line_MHz": 2.37}, "O3": {"Vzz_1e21_V_per_m2": 12.4, "asymmetry": 0.05, "isotope": "17O", "quadrupole_coupling_size_MHz": 7.65, "highest_NQR_line_MHz": 2.29}, "O4": {"Vzz_1e21_V_per_m2": 13.4, "asymmetry": 0.1, "isotope": "17O", "quadrupole_coupling_size_MHz": 8.26, "highest_NQR_line_MHz": 2.47}, "O5": {"Vzz_1e21_V_per_m2": 12.9, "asymmetry": 0.24, "isotope": "17O", "quadrupole_coupling_size_MHz": 7.98, "highest_NQR_line_MHz": 2.37}}}, "structure": {"cell": {"a": 5.914, "b": 7.431, "c": 8.917}, "sites": [["Ca", "4a", 0.0252, 0.1307, 0.1705], ["Ni", "4a", 0.2444, 0.2576, 0.504], ["H", "4a", 0.0134, 0.9894, 0.4794], ["As", "4a", 0.0168, 0.6174, 0.6823], ["O", "4a", 0.0029, 0.1025, 0.4246], ["O", "4a", 0.0102, 0.938, 0.937], ["O", "4a", 0.0891, 0.7861, 0.5645], ["O", "4a", 0.2322, 0.1461, 0.726], ["O", "4a", 0.2435, 0.6022, 0.7984]], "relaxed_in": "r²SCAN+U (U = 2.4 eV on Ni)", "starting_structure": "a calculated one from the Materials Project"}, "ground_state": {"method": "r²SCAN+U", "program": "our DFT code", "energy_above_hull_meV_per_atom": 0, "magnetic_order": "antiferromagnetic"}, "notes_on_the_results": {"notes": ["By Löwdin's projections, As's p orbital along the axis of Vzz holds 0.67 electrons, and the two across it 0.67 each on average. These counts move charge from anions to cations, so they compare only between sites with like neighbours, and to about 0.03 electron. In our tests an imbalance of under 0.2 electron followed the gradient poorly.", "Where the asymmetry is near 1, Vzz's sign and axis say little."]}, "run_times": {"this_property": ["Our DFT code, r²SCAN+U single point with electric field gradients (36 atoms, 120 k-points, spin-polarised): 2.7 min on 16 vCPUs (AMD EPYC).", "Our DFT code, r²SCAN+U single point (36 atoms, 120 k-points, spin-polarised): 3.1 min on 16 vCPUs (AMD EPYC).", "Together these used 92 vCPU-minutes."]}}